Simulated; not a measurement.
{"formula": "NbSbO4", "space_group": "Cm", "property": "Mössbauer parameters", "of": {"nucleus": "121Sb"}, "method": {"name": "r²SCAN", "program": "dft", "known_error": "In our tests its isomer shifts missed 16 measured ones by 0.5 mm/s on average, and its quadrupole couplings missed 83 measured ones of various elements, three of them Sb's, by 10% in the median."}, "notes": ["The parameters are for atoms at rest. Velocities are for the γ ray of 37.13 keV. The coupling is eQVzz, for the ground level's tabulated quadrupole moment Q of −543 mb (Stone, IAEA, INDC(NDS)-0833, 2021).", "The isomer shift is against InSb, from the density at the nucleus by a straight line that is fitted to the measured shifts of 16 sites. In our tests that line put InSb itself at +0.47 mm/s, and not at zero. How well it ranks similar crystals hasn't been tested.", "Spin–orbit coupling is left out, which can move the gradients at and beside Sb. In our tests it moved some heavy elements' by next to nothing, and Bi's in Bi₂Se₃ by over half.", "The remaining notes are on the crystal's structure and ground state.", "The gap in r²SCAN is typically 20 to 30% too narrow, by our tests."], "structure": {"cell": {"a": 11.539, "b": 3.87, "c": 4.136, "beta": 93.16}, "sites": [["Nb", "2a", 0, 0, 0], ["Sb", "2a", 0.2919, 0, 0.6607], ["O", "2a", -0.0001, 0, 0.4308], ["O", "2a", 0.1609, 0, 0.9525], ["O", "2a", 0.4581, 0, 0.9196], ["O", "2a", 0.8236, 0, 0.8555]], "relaxed_in": "r²SCAN", "starting_structure": "a calculated one from the Alexandria database"}, "values": {"sites": {"Sb": {"isomer_shift_mm_per_s": -4.4, "quadrupole_coupling_mm_per_s": 11.91, "Vzz_1e21_V_per_m2": -27.2, "asymmetry": 0.29, "Vzz_axis": "at 43° to its shortest bond (to O)"}}}, "ground_state": {"method": "r²SCAN", "program": "dft", "energy_above_hull_meV_per_atom": 66, "magnetic_order": "none"}, "notes_on_the_results": {"notes": ["By Löwdin's projections, Sb's valence shell holds 1.72 s and 1.79 p electrons, of which the p orbital along the axis of Vzz holds 0.79 electrons, and the two across it 0.50 each on average. These counts move charge from anions to cations, so they compare only between sites with like neighbours, and to about 0.03 electron. In our tests such counts followed large changes of a gradient, but not always those of about 10%. In a few test crystals an s electron was worth about −19 mm/s of shift, and a p electron +1.", "The remaining notes are on the crystal's structure and ground state.", "The crystal lies 66 meV per atom above another structure of this formula, a measured one (COD 1530606) in space group Pna2_1."]}, "run_times": {"this_property": ["r²SCAN single point with electric field gradients (6 atoms, 405 k-points): 16 s on 4 vCPUs (Intel Xeon).", "r²SCAN single point (6 atoms, 405 k-points): 17 s on 4 vCPUs (Intel Xeon).", "Together these used 2.2 vCPU-minutes."]}}